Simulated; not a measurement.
{"formula": "Ba2AgNpS5", "space_group": "Cmc2_1", "property": "magnetic ordering temperature, exchange couplings and magnons", "method": {"name": "r²SCAN+rVV10 fit to collinear orders' energies, with a classical Monte Carlo", "program": "The DFT code and UppASD 6.0.2", "known_error": "Our tests had too few crystals with such spins to give its error."}, "notes": ["These values belong to the calculated collinear order, which may well not be the real one, and another order would have others.", "The couplings are from the energies of collinear orders, with the relaxed crystal held. 10 runs were made, in cells of up to 36 atoms. The k-meshes have 24 to 81 points.", "The Curie–Weiss temperature is much rougher than an ordering temperature, and can have the wrong sign where couplings compete.", "With the same couplings, quantum spins S would have mean-field and Curie–Weiss temperatures (S + 1)/S times as large as these classical ones.", "The remaining notes are on the crystal's structure and ground state.", "A partly filled 5f shell has several states in r²SCAN, and a calculation can end in one that is up to 0.1 eV per atom above the lowest, with another gap and another ranking of the magnetic orders.", "The ground state's moments on neptunium are the spins alone, without the orbital moments that spin–orbit coupling brings. The real moments on neptunium, and their order, may be quite different, or they may vanish.", "r²SCAN puts the filled 5f levels of neptunium too high and the empty ones too low, so the real gap may be much wider than r²SCAN's.", "With spin–orbit coupling a gap in r²SCAN+rVV10 is usually too narrow, so it needn't be nearer the real one than the gap without.", "r²SCAN+rVV10 can choose the wrong magnetic order, or give one to a crystal that really has none."], "caution": "Some of these results are doubtful; see the notes after them.", "values": {"neel_temperature_K": null}, "structure": {"cell": {"a": 4.147, "b": 17.751, "c": 12.733}, "sites": [["Ag", "4a", 0, 0.0576, 0], ["Ba", "4a", 0, 0.3774, 0.1237], ["Ba", "4a", 0, 0.3892, 0.7465], ["Np", "4a", 0, 0.2973, 0.4221], ["S", "4a", 0, 0.0034, 0.6725], ["S", "4a", 0, 0.1534, 0.4329], ["S", "4a", 0, 0.1988, 0.0624], ["S", "4a", 0, 0.2105, 0.7857], ["S", "4a", 0, 0.4373, 0.3895]], "relaxed_in": "r²SCAN+rVV10", "starting_structure": "a calculated one from the Alexandria database"}, "ground_state": {"method": "r²SCAN+rVV10", "program": "dft", "energy_above_hull_meV_per_atom": 64, "magnetic_order": "antiferromagnetic"}, "notes_on_the_results": {"notes": ["The fit is too poor for any of the figures below to be given as a value. Such a misfit comes from couplings of more than two spins, from orbitals that are filled differently in different orders, or from longer couplings than could be fitted.", "They are fitted to E = −Σ J e·e over pairs of unit vectors, so a positive J favours parallel spins. There are 3 couplings, out to 9.1 Å, which take in those of longer bonds. Of the couplings, 2 are too small to tell from none, and taken as none. The fit has no separate term for one bond within that reach, at 8.29 Å, so its coupling is either missing or taken in by others. The model lacks a coupling between spins two steps apart along a row of neighbours, at 8.3 Å, which no order in a merely doubled cell can show. The fit misses the energies by 33 meV per spin, where those energies span 110 meV per spin. The spins are Np 2.0 μB, by the orders' net moments. Spin–orbit coupling is left out, and the functional describes the f moments of Np badly, so what follows may be far from the truth.", "The chief couplings in meV, each with the first atom's number of such neighbours and how their spins lie: Np–Np +13.3 (4 at 6.90 Å, opposed).", "All of one atom's couplings add up to: Np −53.1 meV. In such a sum each counts as positive where it favours this order. In the model, parallel spins lie 53 meV per spin below this order, with the structure held.", "Cooled in UppASD, the model ends in a spiral or canted state, 53 meV per spin below this order. In that state the Np–Np pairs at 6.90 Å that are opposed in this order have a mean cosine of +1.00. The gain is under twice what the fit misses its own energies by, so it doesn't show which state is really lower.", "In a classical Monte Carlo (UppASD) the cooled state orders at 86 K, against 206 K in mean field. That state isn't the collinear order that was calculated. In one direction its order has next to no stiffness, since its layers or chains are hardly coupled or since couplings cancel, and a lone layer or chain of such spins never quite orders. So the Monte Carlo's figure is only an estimate: the temperature at which the order spreads across the finite sample that was simulated, or across one of its layers. Whether and where the real crystal orders would depend on its anisotropy and on quantum fluctuations, which are left out. The Curie–Weiss temperature is +206 K for these classical spins."]}, "run_times": {"this_property": ["r²SCAN+rVV10 single point, 10 runs (spin-polarised): from 79 s to 27 min (both of those: 36 atoms, 24 k-points) on 16 vCPUs, summing to 88 min.", "UppASD, classical Heisenberg Monte Carlo temperature scan with the model's ground state (2 spins and 4 couplings per cell, supercells of some thousands of spins): 26 s on 16 vCPUs (Intel Xeon).", "Together these used 24 vCPU-hours."]}}